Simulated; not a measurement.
{"material": "amorphous SiO₂/largely crystalline HfO₂ with an oxide layer of 75% Nb and 25% Sn", "family": "dipole layers between amorphous silica and largely crystalline hafnia", "design": {"dopant": "Nb", "codopant": "Sn", "share": 25}, "added_cations_1e14_per_cm2": {"Nb": 5.44, "Sn": 1.81}, "method": "Learned potentials made this structure. NEP89 quenched the two films, and PET-MAD relaxed them, and then, with every mass set to 25 u, melted the middle of the stack at 5000 K, held it at 3200 K for 4.5 ps, cooled it to 1400 K in 9 ps and then to 100 K, and relaxed it. r²SCAN at 500 eV (PAW, Γ point, dipole correction) then relaxed it for up to 12 steps, towards 0.12 eV/Å. Atoms tagged 0 stayed where the potentials put them, and those tagged 2 moved as one body. The undoped stacks' and crystalline oxides' values were calculated beforehand in the DFT code, with the same PAW files. A threshold shift is the vacuum step of a blank, which is the same stack with a layer of HfO₂, less this stack's.", "check_against_measurements": "This method missed its check: for six elements, differences between mean shifts were 0.32 V off, where 0.25 was allowed and predicting no change gives 0.44. That supports a large change's direction, and not its size. The other quantities are unchecked. No measured shift was compared for Nb. No measured shift was compared for Sn.", "limits": "There is no silicon channel, gate metal or fixed charge, and the layer was put at the interface by hand. The potentials have no explicit long-range electrostatics. PET-MAD's energies favour large dipoles more than r²SCAN's do, so it probably exaggerates differences between layers. The slab's free faces can set its gap. The melt's height is fixed by an assumed volume for each oxide, which the added thickness mostly repeats.", "note": "This is one small glass. Its step scatters from glass to glass by 0.6 to 1.2 V, depending on the layer, so only the mean of many is a prediction. A state's shares are as the DFT code divides it among the atoms, and another division would give other shares.", "zero_of_the_shifts": "The blank only adds HfO₂ to HfO₂, which should shift nothing, yet its vacuum step lies 0.26 ± 0.05 V from that of the stack with no layer, for an unknown cause. So the zero of these shifts is unsure by about that much, and those from the blank were mostly more negative than the measured ones. This layer's mean shift is negative from the blank and positive from the stack with no layer, so the calculation doesn't show which way it moves a threshold.", "threshold_shift_of_all_cells_V": {"mean": -0.261, "standard_error": 0.077, "cells": 123, "mean_from_the_stack_with_no_layer": 0.012}, "r2SCAN": {"vacuum_step_hafnia_less_silica_eV": -0.665, "slab_gap_eV": 3.052, "highest_filled_state_shares": {"Si": 0.0, "O": 0.95, "Hf": 0.04, "Nb": 0.0, "Sn": 0.0}, "lowest_empty_state_shares": {"Si": 0.0, "O": 0.29, "Hf": 0.02, "Nb": 0.67, "Sn": 0.01}, "threshold_shift_V": -0.879, "largest_force_left_eV_per_angstrom": 0.109, "dopants": {"Nb": {"effective_coordination_number": 4.84, "oxygen_bond_angstrom": 1.929, "share_of_its_oxygens_on_Si": 0.0, "share_of_its_oxygens_on_Hf": 0.69}, "Sn": {"effective_coordination_number": 4.85, "oxygen_bond_angstrom": 2.014, "share_of_its_oxygens_on_Si": 0.0, "share_of_its_oxygens_on_Hf": 0.6}}, "Si_O_Si_bridges": 48, "oxygens_on_one_Si": 0, "O_O_bonds": 0}, "structure_from_the_learned_potentials": {"cell_angstrom": [10.5, 10.5, 30.0], "elements": "Si O Si Si Si O O O O Si O O Si O O O O O Si O O Si O O Si Si O Si O Si O O O O Si O O Si O Si O O O Si Si O Si Si Si O Si O O O Si O O O O O O O O Si O O O O O Si O O Hf O Hf O O O O O O Hf O O O Hf Hf O Hf O O Hf Hf Hf O O Hf O Hf O O Hf Hf Hf O Hf O O O Hf O O Hf Hf Hf O O O O O O Hf O O Hf O O O O O O O O O O Hf O O Hf Hf O O O O O O O Nb O O O O O O Nb Nb O O Nb O O Sn O O Nb O Nb O O O Sn", "tags": "000010011100010000011100110110011101101110000110110000111001101111001000221212122212212122222111211121122122221122122121122111222221111112111111111111111111111111111111111", "positions_angstrom": [[8.664, 9.329, 6.397], [10.185, 8.838, 6.336], [7.684, 6.596, 6.25], [7.259, 2.282, 8.676], [7.883, 8.875, 11.766], [2.057, 10.131, 6.318], [5.978, 1.662, 7.883], [2.694, 5.53, 11.438], [4.476, 7.369, 12.09], [2.802, 2.385, 9.232], [9.453, 3.037, 5.404], [3.985, 9.291, 7.794], [4.941, 5.082, 6.424], [10.148, 10.442, 9.57], [10.035, 4.465, 7.653], [1.264, 8.725, 8.382], [8.048, 9.364, 7.918], [1.68, 3.224, 8.45], [7.469, 8.053, 8.717], [3.668, 9.763, 12.74], [3.58, 7.301, 9.64], [2.082, 9.926, 12.344], [6.226, 5.941, 5.907], [8.746, 0.332, 5.787], [5.275, 4.352, 9.33], [3.957, 6.372, 10.932], [8.416, 2.32, 7.561], [9.184, 0.796, 10.571], [4.179, 3.179, 9.457], [5.539, 1.998, 6.337], [4.389, 0.881, 6.066], [6.893, 10.403, 15.044], [0.091, 8.028, 10.63], [7.874, 1.429, 9.885], [3.386, 0.126, 7.108], [2.244, 2.047, 10.691], [0.522, 4.925, 10.118], [2.026, 5.938, 6.271], [8.59, 10.322, 11.705], [4.858, 8.94, 11.957], [6.763, 3.715, 9.252], [6.88, 1.986, 5.414], [7.811, 8.13, 5.649], [4.512, 8.522, 9.095], [0.859, 4.606, 8.567], [10.111, 1.915, 11.269], [1.117, 2.13, 11.836], [1.22, 8.806, 6.761], [1.158, 5.07, 11.615], [5.161, 5.343, 10.595], [9.922, 4.499, 6.024], [8.8, 5.603, 5.628], [1.813, 5.718, 7.872], [5.887, 7.891, 8.576], [10.5, 7.747, 12.236], [1.121, 3.648, 12.407], [6.964, 2.034, 17.133], [4.932, 5.23, 8.027], [3.539, 5.602, 5.805], [1.957, 9.799, 10.721], [1.528, 0.89, 12.83], [0.9, 5.006, 5.508], [4.833, 9.446, 10.401], [0.738, 9.254, 9.791], [7.791, 8.184, 10.293], [8.937, 8.001, 12.662], [4.967, 3.49, 6.113], [1.839, 7.519, 6.018], [1.094, 8.753, 12.951], [8.409, 1.913, 5.99], [7.998, 6.759, 7.865], [3.024, 1.074, 8.351], [6.228, 5.252, 23.07], [7.34, 3.503, 22.78], [4.652, 10.491, 20.446], [10.061, 0.0, 22.582], [0.696, 10.459, 19.073], [7.67, 1.754, 24.594], [3.426, 1.734, 20.53], [4.862, 1.75, 24.546], [10.06, 3.496, 22.578], [3.564, 10.5, 24.169], [0.701, 8.675, 20.966], [2.092, 10.499, 22.777], [7.342, 0.005, 22.781], [4.93, 7.366, 16.924], [0.976, 1.75, 23.059], [6.198, 0.001, 19.065], [0.978, 8.75, 23.062], [2.42, 8.751, 24.592], [2.419, 1.752, 24.585], [8.816, 3.5, 24.167], [0.978, 5.249, 23.06], [9.977, 3.537, 20.449], [8.632, 1.817, 20.772], [3.5, 7.524, 18.562], [6.229, 8.754, 23.068], [0.559, 7.241, 18.872], [9.873, 6.923, 20.5], [8.573, 5.143, 20.738], [4.812, 0.003, 22.586], [7.222, 8.611, 19.131], [0.151, 7.191, 16.895], [8.815, 0.002, 24.169], [7.672, 5.251, 24.596], [1.938, 1.811, 19.113], [10.114, 1.751, 24.539], [4.862, 5.251, 24.545], [2.09, 7.0, 22.778], [6.226, 1.753, 23.07], [5.983, 3.558, 19.198], [5.704, 3.102, 14.786], [3.564, 6.999, 24.17], [3.562, 3.5, 24.169], [1.961, 8.725, 19.32], [10.059, 6.999, 22.578], [4.862, 8.75, 24.542], [3.393, 8.788, 20.778], [2.419, 5.25, 24.591], [8.855, 0.647, 18.604], [5.919, 1.686, 20.944], [8.818, 7.0, 24.17], [7.672, 8.756, 24.596], [0.739, 1.767, 20.917], [4.405, 3.574, 20.445], [3.225, 3.376, 18.554], [4.811, 7.0, 22.586], [10.114, 5.248, 24.535], [4.811, 3.5, 22.587], [2.091, 3.502, 22.774], [10.114, 8.745, 24.538], [1.857, 6.229, 16.593], [6.128, 6.801, 15.296], [8.703, 8.915, 20.466], [3.47, 5.306, 20.506], [4.474, 7.0, 20.427], [0.557, 5.274, 20.941], [7.34, 7.004, 22.786], [9.778, 0.125, 20.528], [7.189, 1.824, 19.293], [8.166, 4.107, 15.182], [5.903, 6.862, 18.871], [6.596, 8.628, 17.12], [1.209, 9.055, 16.967], [3.262, 10.375, 18.717], [3.918, 8.708, 15.958], [6.411, 9.057, 12.446], [8.916, 3.818, 16.857], [7.228, 4.98, 17.35], [9.15, 7.463, 15.426], [0.369, 6.192, 12.479], [8.358, 6.83, 19.04], [5.964, 8.671, 20.826], [4.522, 5.281, 16.639], [6.025, 1.458, 15.681], [7.213, 5.214, 19.37], [9.724, 2.116, 16.615], [4.327, 1.029, 16.192], [10.176, 0.332, 17.188], [8.487, 3.564, 18.867], [1.543, 1.13, 17.026], [6.311, 4.873, 15.52], [9.46, 10.235, 15.536], [2.386, 3.564, 15.725], [8.091, 8.905, 15.854], [10.046, 5.223, 17.011], [2.756, 4.591, 17.023], [5.985, 5.372, 20.914], [9.072, 8.908, 17.554], [0.61, 3.239, 18.835], [2.928, 10.202, 16.688]]}, "structure_after_r2SCAN": {"cell_angstrom": [10.5, 10.5, 30.0], "elements": "Si O Si Si Si O O O O Si O O Si O O O O O Si O O Si O O Si Si O Si O Si O O O O Si O O Si O Si O O O Si Si O Si Si Si O Si O O O Si O O O O O O O O Si O O O O O Si O O Hf O Hf O O O O O O Hf O O O Hf Hf O Hf O O Hf Hf Hf O O Hf O Hf O O Hf Hf Hf O Hf O O O Hf O O Hf Hf Hf O O O O O O Hf O O Hf O O O O O O O O O O Hf O O Hf Hf O O O O O O O Nb O O O O O O Nb Nb O O Nb O O Sn O O Nb O Nb O O O Sn", "tags": "000010011100010000011100110110011101101110000110110000111001101111001000221212122212212122222111211121122122221122122121122111222221111112111111111111111111111111111111111", "positions_angstrom": [[8.664, 9.329, 6.397], [10.185, 8.838, 6.336], [7.684, 6.596, 6.25], [7.259, 2.282, 8.676], [7.866, 8.884, 11.775], [2.057, 10.131, 6.318], [5.978, 1.662, 7.883], [2.661, 5.519, 11.39], [4.413, 7.375, 12.079], [2.798, 2.382, 9.235], [9.453, 3.037, 5.404], [3.985, 9.291, 7.794], [4.941, 5.082, 6.424], [10.137, 10.433, 9.56], [10.035, 4.465, 7.653], [1.264, 8.725, 8.382], [8.048, 9.364, 7.918], [1.68, 3.224, 8.45], [7.469, 8.053, 8.717], [3.655, 9.769, 12.755], [3.576, 7.296, 9.62], [2.072, 9.91, 12.333], [6.226, 5.941, 5.907], [8.746, 0.332, 5.787], [5.267, 4.352, 9.333], [3.929, 6.367, 10.918], [8.416, 2.32, 7.561], [9.179, 0.793, 10.56], [4.173, 3.179, 9.459], [5.539, 1.998, 6.337], [4.389, 0.881, 6.066], [7.861, 10.1, 14.587], [0.049, 8.032, 10.64], [7.865, 1.42, 9.876], [3.386, 0.126, 7.108], [2.234, 2.028, 10.686], [0.488, 4.888, 10.108], [2.026, 5.938, 6.271], [8.574, 10.324, 11.686], [4.831, 8.934, 11.96], [6.758, 3.714, 9.25], [6.88, 1.986, 5.414], [7.811, 8.13, 5.649], [4.512, 8.522, 9.095], [0.859, 4.606, 8.567], [10.105, 1.913, 11.248], [1.108, 2.111, 11.832], [1.22, 8.806, 6.761], [1.139, 5.03, 11.596], [5.149, 5.348, 10.596], [9.922, 4.499, 6.024], [8.8, 5.603, 5.628], [1.813, 5.718, 7.872], [5.887, 7.891, 8.576], [10.506, 7.709, 12.246], [1.128, 3.626, 12.409], [7.927, 1.73, 16.653], [4.932, 5.23, 8.027], [3.539, 5.602, 5.805], [1.952, 9.78, 10.71], [1.496, 0.858, 12.81], [0.9, 5.006, 5.508], [4.803, 9.444, 10.405], [0.723, 9.242, 9.794], [7.791, 8.172, 10.304], [8.948, 8.057, 12.728], [4.967, 3.49, 6.113], [1.839, 7.519, 6.018], [1.156, 8.675, 12.904], [8.409, 1.913, 5.99], [7.998, 6.759, 7.865], [3.024, 1.074, 8.351], [7.162, 4.947, 22.583], [8.274, 3.198, 22.293], [5.623, 10.17, 19.958], [10.995, -0.305, 22.095], [1.677, 10.131, 18.595], [8.604, 1.448, 24.107], [4.38, 1.388, 20.06], [5.795, 1.445, 24.059], [10.994, 3.19, 22.091], [4.498, 10.195, 23.682], [1.655, 8.366, 20.478], [3.026, 10.194, 22.29], [8.275, -0.3, 22.293], [5.884, 7.016, 16.426], [1.91, 1.444, 22.572], [7.181, -0.312, 18.572], [1.912, 8.445, 22.575], [3.353, 8.446, 24.105], [3.353, 1.447, 24.098], [9.75, 3.195, 23.68], [1.912, 4.944, 22.573], [10.957, 3.238, 19.952], [9.59, 1.513, 20.292], [4.471, 7.193, 18.079], [7.163, 8.449, 22.581], [1.531, 6.947, 18.384], [10.834, 6.627, 20.006], [9.536, 4.828, 20.242], [5.746, -0.302, 22.099], [8.186, 8.295, 18.625], [1.139, 6.866, 16.403], [9.749, -0.303, 23.682], [8.606, 4.946, 24.109], [2.912, 1.491, 18.629], [11.047, 1.446, 24.051], [5.796, 4.946, 24.058], [3.024, 6.695, 22.291], [7.159, 1.448, 22.582], [6.974, 3.246, 18.739], [6.654, 2.761, 14.269], [4.498, 6.694, 23.683], [4.496, 3.195, 23.682], [2.936, 8.411, 18.847], [10.993, 6.694, 22.091], [5.796, 8.444, 24.055], [4.349, 8.473, 20.3], [3.353, 4.945, 24.104], [9.853, 0.352, 18.125], [6.865, 1.376, 20.449], [9.752, 6.695, 23.683], [8.606, 8.451, 24.108], [1.692, 1.46, 20.414], [5.373, 3.232, 19.958], [4.245, 3.009, 18.081], [5.745, 6.695, 22.098], [11.048, 4.943, 24.048], [5.745, 3.195, 22.1], [3.025, 3.197, 22.286], [11.048, 8.44, 24.051], [2.84, 5.924, 16.09], [7.008, 6.409, 14.77], [9.662, 8.612, 19.956], [4.446, 4.972, 19.997], [5.439, 6.673, 19.939], [1.514, 4.976, 20.444], [8.274, 6.698, 22.298], [10.746, -0.183, 20.041], [8.167, 1.515, 18.815], [9.104, 3.769, 14.705], [6.876, 6.536, 18.371], [7.574, 8.252, 16.598], [2.148, 8.765, 16.437], [4.248, 10.046, 18.212], [4.869, 8.366, 15.466], [6.385, 9.049, 12.422], [9.896, 3.495, 16.369], [8.182, 4.641, 16.862], [10.189, 7.179, 14.918], [0.315, 6.142, 12.423], [9.34, 6.522, 18.533], [6.92, 8.353, 20.326], [5.465, 4.916, 16.214], [6.99, 1.146, 15.204], [8.176, 4.908, 18.883], [10.711, 1.808, 16.149], [5.298, 0.686, 15.694], [11.147, -0.0, 16.704], [9.47, 3.26, 18.368], [2.515, 0.808, 16.547], [7.24, 4.504, 15.066], [10.399, 9.948, 15.055], [3.344, 3.23, 15.303], [9.051, 8.589, 15.328], [11.014, 4.91, 16.515], [3.681, 4.264, 16.602], [6.956, 5.082, 20.425], [10.011, 8.623, 17.053], [1.635, 2.976, 18.35], [3.894, 9.873, 16.189]]}, "run_times": ["melt and quench of 2 cells with the learned potential PET-MAD, 64 runs (171 atoms): 3,361 to 6,929 s each on 4 vCPUs (AMD EPYC, Intel Xeon).", "r²SCAN relaxation, 128 runs (171 atoms): 155 to 892 s each on 16 vCPUs (AMD EPYC, Intel Xeon).", "HSE06 single point, 4 runs (171 atoms): 633 to 824 s each on 16 vCPUs (AMD EPYC, Intel Xeon)."]}